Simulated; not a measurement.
{"material": "amorphous SnTiO₄ on GaN", "family": "amorphous insulators on GaN and silicon carbide", "design": {"channel": "GaN", "host": "Ti", "guest": "Sn", "share": 0.5, "nitrogen": 0}, "what": "one cell of amorphous SnTiO₄", "formula": "Sn18Ti18O72", "method": "Quenched from the melt with the learned potential PET-MAD, which also gave the vibrations, and relaxed with its cell in r²SCAN (our DFT code). The gap with vibrations is from one snapshot, so its difference from the gap at rest is noisy. A gap is at Γ. It passes over one filled level for every 20 anions, and up to as many empty ones that are spread over fewer than ten atoms. The optical permittivity is from r²SCAN in VASP.", "check_against_measurements": {"summary": "Barriers for holes were compared with 18 photoemission values from three groups, mostly of simple oxides on GaN. A change of insulator within one group's values was 0.63 eV off, against 1.03 eV for predicting no change, but among the metal oxides alone it was hardly better than predicting no change. Barriers for electrons failed the same check (1.6 eV off, no better than no change), and oxynitrides, the interface's own dipole and the other properties are unchecked.", "properties": {"barrier for holes": {"bar": "missed, with an error in a change of 0.63 eV, where 0.5 was allowed and predicting no change gives 1.03", "least_change_taken_as_resolved": "0.65 eV"}}, "failed": {"barrier for electrons": "an error in a change of 1.63 eV, against a bar of 0.50 and 1.60 for predicting no change"}}, "known_limit": "Against 12 measured cases on GaN and SiC, ten of this method's conduction edges were within about 0.8 eV, as often high as low. MgO's was about 3 eV too low, and that of an oxide of Al and Ti 1.5 eV too high. So a change in the barrier for electrons between insulators was no better than predicting none.", "caveats": ["By our own rule, a cell is partly crystallised if its cations' strongest Bragg peak is over half a perfect crystal's. Glassy ones have 0.15 to 0.4 of it, and some lie between.", "The hybrid's gaps of these glasses can miss those of real films by about 2 eV either way. Silica's is 9.9 eV against a measured 8.9 (Afanas'ev and Stesmans, 2000), and MgO's barriers on GaN are 2.3 eV for holes and 0.1 for electrons, against a measured 1.2 and 2.8 (Supardan and colleagues, 2019)."], "quench_ps": 14.1, "partly_crystallised": false, "density_g_cm3": 4.444, "optical_permittivity_zz": 4.033, "gap_ev": {"r2scan": 2.768, "hse06": 3.828, "dielectric_dependent_pbe0": 4.556, "dielectric_dependent_pbe0_with_vibrations": 4.154}, "cations": {"Sn": {"anions_around": 5.167, "median_bond_angstrom": 2.035}, "Ti": {"anions_around": 5.389, "median_bond_angstrom": 1.926}}, "largest_force_left_ev_angstrom": 0.049, "structure_from_learned_potential": {"lattice_angstrom": [[11.581, 0.0, 0.0], [0.0, 11.581, 0.0], [0.0, 0.0, 11.581]], "sites_fractional": [["O", 0.067, 0.1607, 0.2838], ["Sn", 0.2637, 0.7843, 0.9201], ["O", 0.2106, 0.7549, 0.3874], ["O", 0.8477, 0.2998, 0.1041], ["Ti", 0.8449, 0.8304, 0.3973], ["Sn", 0.2755, 0.4261, 0.4911], ["O", 0.6171, 0.2676, 0.2536], ["O", 0.0534, 0.9399, 0.1384], ["Sn", 0.7795, 0.3098, 0.2743], ["O", 0.6272, 0.5643, 0.5664], ["O", 0.7651, 0.8436, 0.2664], ["O", 0.2984, 0.0212, 0.226], ["Ti", 0.5388, 0.6622, 0.1582], ["O", 0.8201, 0.9797, 0.4554], ["O", 0.8685, 0.7306, 0.8266], ["O", 0.3796, 0.1311, 0.8266], ["Sn", 0.3745, 0.7097, 0.375], ["Sn", 0.1113, 0.2277, 0.6309], ["O", 0.0768, 0.3525, 0.982], ["O", 0.0336, 0.8837, 0.6486], ["O", 0.4934, 0.0265, 0.0428], ["O", 0.9735, 0.1092, 0.0049], ["O", 0.4284, 0.6197, 0.7764], ["O", 0.9982, 0.919, 0.3643], ["O", 0.1395, 0.7365, 0.1337], ["Sn", 0.1003, 0.2023, 0.9127], ["Ti", 0.0348, 0.5128, 0.5834], ["O", 0.4308, 0.3404, 0.4163], ["O", 0.3531, 0.5332, 0.3802], ["O", 0.0791, 0.5213, 0.1904], ["O", 0.5806, 0.8942, 0.524], ["O", 0.2134, 0.1291, 0.0139], ["O", 0.4788, 0.235, 0.6488], ["Ti", 0.5612, 0.1665, 0.1357], ["Ti", 0.9927, 0.5398, 0.3386], ["Ti", 0.8298, 0.1318, 0.0815], ["O", 0.5426, 0.4858, 0.1694], ["O", 0.7061, 0.6683, 0.1073], ["O", 0.8294, 0.1283, 0.2415], ["O", 0.8514, 0.2442, 0.4256], ["Ti", 0.415, 0.9356, 0.1608], ["O", 0.884, 0.9538, 0.85], ["Sn", 0.0949, 0.8095, 0.276], ["O", 0.671, 0.8167, 0.9336], ["O", 0.2042, 0.2727, 0.7794], ["O", 0.4187, 0.0914, 0.4547], ["O", 0.0297, 0.3738, 0.6431], ["O", 0.0905, 0.8441, 0.9075], ["Ti", 0.9576, 0.9133, 0.0073], ["Sn", 0.9725, 0.4203, 0.0936], ["O", 0.8987, 0.5277, 0.48], ["Ti", 0.3298, 0.6233, 0.6648], ["Ti", 0.5022, 0.222, 0.5026], ["Sn", 0.0452, 0.7581, 0.7595], ["O", 0.0364, 0.1359, 0.7637], ["O", 0.4574, 0.2614, 0.0831], ["Ti", 0.8001, 0.6429, 0.9645], ["Ti", 0.7232, 0.8322, 0.1166], ["O", 0.6327, 0.1121, 0.502], ["Sn", 0.5238, 0.4647, 0.3388], ["O", 0.6104, 0.9937, 0.7611], ["O", 0.4858, 0.6174, 0.0111], ["Ti", 0.5159, 0.9903, 0.398], ["Ti", 0.7417, 0.4756, 0.5168], ["O", 0.807, 0.9703, 0.0697], ["O", 0.8996, 0.4367, 0.2594], ["O", 0.6342, 0.7546, 0.715], ["Ti", 0.6715, 0.9972, 0.6148], ["Sn", 0.3759, 0.3, 0.7666], ["O", 0.0109, 0.1104, 0.5446], ["O", 0.2342, 0.2629, 0.5218], ["Sn", 0.4424, 0.428, 0.0378], ["O", 0.5438, 0.6449, 0.3331], ["O", 0.224, 0.7329, 0.75], ["O", 0.2457, 0.6226, 0.9594], ["Ti", 0.7671, 0.8475, 0.807], ["Sn", 0.9342, 0.0161, 0.6822], ["O", 0.4286, 0.8389, 0.8581], ["Sn", 0.2306, 0.5938, 0.1267], ["Sn", 0.5505, 0.695, 0.8659], ["Sn", 0.4784, 0.0071, 0.8735], ["O", 0.7921, 0.1195, 0.662], ["O", 0.898, 0.533, 0.9941], ["O", 0.4245, 0.6992, 0.5499], ["O", 0.6837, 0.1635, 0.0362], ["Sn", 0.154, 0.081, 0.1633], ["O", 0.2978, 0.4399, 0.1223], ["O", 0.1939, 0.5641, 0.5837], ["Ti", 0.7603, 0.2401, 0.5591], ["O", 0.1046, 0.4694, 0.4212], ["O", 0.3723, 0.6786, 0.1973], ["O", 0.7935, 0.9006, 0.6553], ["O", 0.999, 0.6113, 0.6938], ["Sn", 0.941, 0.0871, 0.3787], ["O", 0.3558, 0.4451, 0.6501], ["O", 0.5597, 0.8234, 0.1424], ["O", 0.5414, 0.0435, 0.2507], ["O", 0.9637, 0.7024, 0.3363], ["O", 0.3207, 0.8748, 0.055], ["O", 0.7492, 0.742, 0.4877], ["O", 0.6383, 0.326, 0.5061], ["Ti", 0.6099, 0.7245, 0.5634], ["O", 0.6842, 0.5854, 0.8828], ["O", 0.8002, 0.374, 0.6258], ["O", 0.8846, 0.7814, 0.0443], ["O", 0.459, 0.3967, 0.8748], ["O", 0.7006, 0.4589, 0.3576], ["O", 0.4319, 0.8706, 0.3342]]}, "structure_after_r2scan": {"lattice_angstrom": [[11.31, -0.073, 0.3], [-0.073, 11.775, 0.001], [0.3, 0.001, 11.654]], "sites_fractional": [["O", 0.07, 0.1612, 0.2808], ["Sn", 0.2631, 0.7868, 0.9156], ["O", 0.2182, 0.7526, 0.4123], ["O", 0.8453, 0.2971, 0.1019], ["Ti", 0.8498, 0.8301, 0.3896], ["Sn", 0.2942, 0.4198, 0.5058], ["O", 0.6118, 0.2593, 0.2578], ["O", 0.0405, 0.9452, 0.1275], ["Sn", 0.7795, 0.3018, 0.2747], ["O", 0.6313, 0.563, 0.5744], ["O", 0.7658, 0.841, 0.263], ["O", 0.2572, 0.9667, 0.2421], ["Ti", 0.5434, 0.654, 0.1544], ["O", 0.8114, 0.9804, 0.4514], ["O", 0.8799, 0.7372, 0.8222], ["O", 0.427, 0.1475, 0.8417], ["Sn", 0.381, 0.699, 0.3809], ["Sn", 0.0944, 0.2518, 0.638], ["O", 0.0861, 0.3494, 0.9884], ["O", 0.0643, 0.9191, 0.6649], ["O", 0.4878, 0.0207, 0.0468], ["O", 0.9697, 0.1089, 0.9982], ["O", 0.4323, 0.6223, 0.7785], ["O", 0.0048, 0.928, 0.3678], ["O", 0.1419, 0.749, 0.1544], ["Sn", 0.102, 0.2028, 0.9155], ["Ti", 0.0374, 0.5312, 0.5676], ["O", 0.4303, 0.3303, 0.4122], ["O", 0.3621, 0.5252, 0.3864], ["O", 0.066, 0.5357, 0.1791], ["O", 0.5794, 0.8883, 0.5254], ["O", 0.2156, 0.1238, 0.0116], ["O", 0.4145, 0.2168, 0.6255], ["Ti", 0.5512, 0.1628, 0.14], ["Ti", 0.9805, 0.5555, 0.3319], ["Ti", 0.8266, 0.1314, 0.0822], ["O", 0.5462, 0.4779, 0.1618], ["O", 0.7072, 0.6653, 0.1016], ["O", 0.8314, 0.1265, 0.2409], ["O", 0.8422, 0.24, 0.4251], ["Ti", 0.4205, 0.9147, 0.1608], ["O", 0.8814, 0.9591, 0.8486], ["Sn", 0.1305, 0.8308, 0.2967], ["O", 0.6675, 0.8169, 0.9306], ["O", 0.2098, 0.2633, 0.7787], ["O", 0.4123, 0.0801, 0.4435], ["O", 0.0295, 0.4047, 0.6532], ["O", 0.0946, 0.8509, 0.903], ["Ti", 0.9591, 0.9176, 0.0024], ["Sn", 0.9708, 0.4216, 0.0921], ["O", 0.8873, 0.5249, 0.4766], ["Ti", 0.3336, 0.6199, 0.6693], ["Ti", 0.494, 0.2099, 0.4965], ["Sn", 0.0506, 0.7753, 0.7467], ["O", 0.0134, 0.1639, 0.7705], ["O", 0.4439, 0.2587, 0.0967], ["Ti", 0.8101, 0.6436, 0.9589], ["Ti", 0.7296, 0.8313, 0.115], ["O", 0.6259, 0.1042, 0.5082], ["Sn", 0.5248, 0.455, 0.3294], ["O", 0.625, 0.977, 0.7593], ["O", 0.4841, 0.6132, 0.0121], ["Ti", 0.516, 0.9804, 0.3973], ["Ti", 0.7359, 0.4633, 0.5222], ["O", 0.7997, 0.971, 0.068], ["O", 0.9003, 0.4289, 0.2599], ["O", 0.643, 0.7525, 0.7143], ["Ti", 0.6823, 0.985, 0.6009], ["Sn", 0.3854, 0.2981, 0.771], ["O", 0.0038, 0.1271, 0.5487], ["O", 0.2008, 0.281, 0.5052], ["Sn", 0.4365, 0.4206, 0.0424], ["O", 0.5515, 0.6337, 0.3226], ["O", 0.2255, 0.7289, 0.7478], ["O", 0.2359, 0.6307, 0.9618], ["Ti", 0.7692, 0.8523, 0.8027], ["Sn", 0.9376, 0.0293, 0.6883], ["O", 0.4278, 0.8431, 0.8499], ["Sn", 0.2267, 0.6058, 0.1288], ["Sn", 0.5549, 0.692, 0.8676], ["Sn", 0.4924, 0.0032, 0.876], ["O", 0.7849, 0.116, 0.6636], ["O", 0.9008, 0.5295, 0.988], ["O", 0.4328, 0.6919, 0.5513], ["O", 0.6775, 0.1619, 0.0388], ["Sn", 0.1523, 0.0719, 0.1616], ["O", 0.2892, 0.4508, 0.1269], ["O", 0.2076, 0.5558, 0.5841], ["Ti", 0.754, 0.2342, 0.5665], ["O", 0.1007, 0.513, 0.4097], ["O", 0.3713, 0.676, 0.2056], ["O", 0.8131, 0.9003, 0.6502], ["O", 0.0022, 0.6598, 0.6383], ["Sn", 0.9405, 0.0912, 0.3829], ["O", 0.3686, 0.4415, 0.6596], ["O", 0.5574, 0.8164, 0.1406], ["O", 0.533, 0.0344, 0.2467], ["O", 0.9666, 0.7158, 0.3418], ["O", 0.3296, 0.8616, 0.0543], ["O", 0.7514, 0.7444, 0.4838], ["O", 0.6226, 0.3165, 0.532], ["Ti", 0.6131, 0.7194, 0.5677], ["O", 0.6929, 0.5884, 0.8795], ["O", 0.8019, 0.3646, 0.6265], ["O", 0.8817, 0.783, 0.0401], ["O", 0.4602, 0.3975, 0.8788], ["O", 0.695, 0.4415, 0.3659], ["O", 0.4363, 0.8601, 0.3371]]}, "run_times": ["r²SCAN and HSE06 on the channel's crystal in our DFT code (4 atoms): 11 s on 16 vCPUs (Intel Xeon).", "melt, quench and vibrations of the glass with PET-MAD, 6 runs (108 atoms): 1,410 to 3,450 s each on 4 vCPUs (AMD EPYC).", "r²SCAN relaxation of the glass in our DFT code, 6 runs (108 atoms): 297 to 1,171 s each on 16 vCPUs (Intel Xeon).", "levels of the glass in our DFT code, once with HSE06 and twice with dielectric-dependent PBE0, 6 runs (108 atoms): 498 to 1,029 s each on 16 vCPUs (Intel Xeon).", "melt and quench of the insulator on the channel with PET-MAD, 10 runs (291 atoms): 561 to 1,327 s each on 16 vCPUs (AMD EPYC, Intel Xeon).", "r²SCAN relaxation of the stack in our DFT code, 10 runs (381 atoms): 349 to 1,211 s each on 16 vCPUs (Intel Xeon)."]}